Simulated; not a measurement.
{"property": "binding energies and charge levels of a defect pair", "host": "4H-SiC", "formula": "SiC", "space_group": "P6_3mc", "defect": "Sc on a site of Si next to Ti on a site of Si", "symbol": "Sc_Si–Ti_Si", "method": "The defects' values and the gaps are calculated by DFT, and not measured. The main ones are the hybrid HSE06's, with r²SCAN's beside them where those were obtained. The program is the DFT code, a plane-wave PAW code, at 420 eV, with one mean-value k-point in each supercell. In every functional the cell is held at r²SCAN's lattice, and the host's sites and the distances between them are r²SCAN's. At each charge r²SCAN relaxed many starts in the small cell (sites, bonds made or broken, spins and random moves), and the best of those in the main cell. HSE06 then relaxed the best few at the charges that might be stable, with further starts where a carrier might settle on one atom. In the main cell the lowest states' energies add r²SCAN's change from that k-point to a 2×2×2 mesh. Charged cells have Kumagai and Oba's correction (Phys. Rev. B 89, 195205), by our own code, with the static permittivity. Band edges are the perfect crystal's in the same functional, a hybrid's from a coarse mesh plus r²SCAN's change to a fine one, and they aren't shifted to the measured gap. As a check of the size, r²SCAN's lowest structures were relaxed again in the large cell. There is no spin–orbit coupling, dispersion term or vibrational energy. Each run's spin is collinear and fixed. Open shells with no net spin were tried only on dangling bonds in a covalent crystal, or where some moments had turned over by themselves. Holes on separate anions were mostly tried only with parallel spins, so their net spin is undecided.", "known_error": "Against 60 measured levels of pairs, most of them in Si and none a deep one in an oxide, this method's HSE06 missed by 0.09 eV on average and by at most 0.42, so close levels or spins may be in the wrong order, and 14 of the 60 came out metastable or at or beyond a band's edge. Against 18 measured binding energies HSE06 missed by 0.21 eV on average and by at most 0.74, nearly always binding too strongly. Other functionals' values weren't checked against measurements. Levels in wide-gap oxides and nitrides are probably less sure, since they move with the share of exact exchange. The large cell moved about 95% of r²SCAN's levels and bindings by 0.09 eV or less, though it tends to move a layered host's further. Searching 61 defects again, with three times the random moves, found a lower state in HSE06 for 5 of them, by 0.2 to 0.5 eV, and at 7 of 183 stable charges.", "definitions": "The two parts are nearest neighbours of their kinds of site, and an interstitial lies beside its partner or on an atom beside it. A binding energy is the separate parts' energy less the pair's, so it's positive where they attract. At a fixed charge the parts share it in the cheapest way that their counted states allow, which may leave a hole (h⁺) or an electron (e⁻) to the crystal. At a given Fermi level each has its own stable charge, and electrons come and go at that level. A neutral defect is the lowest of its neutral state and its charged ones with their carriers given to the crystal, at the band's edge or self-trapped. Each charge has the lowest sites, shape and spin that were found for it, so a level may join states on unlike sites. Levels are thermodynamic. Stable charges, structures and unlabelled values are HSE06's. A level at or just beyond an edge is of a localised state, and may lie inside the real gap, above all where HSE06's is too narrow. Another functional's values are for the same charges, from its own valence band, and may lie outside its own gap. They're left out where no such state was obtained in it, or its lowest isn't counted. A state isn't counted if a carrier has over 30% of its weight spread on the far half of the atoms, so shallow, hydrogen-like levels are missing, and such a donor or acceptor shows as charged across the gap. Nor is one in which the host breaks down at an extreme charge, by joining its anions with more holes than the parts bring or by further atoms leaving their sites, though most that have a milder charge's shape do count, as do most pairs with v_O at +2. Such states weren't searched in full. A state's energy is its cell's less the perfect cell's, with its electrons exchanged at the valence band's top and no reservoir for its atoms. Its nearest atoms are in Å from its middle. An atom's moment is the spin in its share of the cell, which can be a neighbour's dangling bond's. A small v is a vacancy.", "notes_with_values_in_HSE06_unless_they_name_another_method": ["Some of these results are doubtful; see the notes after them."], "band_gap_eV": {"HSE06": 3.14, "r2SCAN": 2.6}, "binding_energies": {"at_fixed_charge": [{"reaction": "Sc_Si(0) + Ti_Si(0) → Sc_Si–Ti_Si(0)", "binding_eV": {"HSE06": 0.09, "r2SCAN": 0.06, "r2SCAN_in_the_large_cell": 0.13}}, {"reaction": "Sc_Si(-1) + Ti_Si(0) → Sc_Si–Ti_Si(-1)", "binding_eV": {"HSE06": 0.13, "r2SCAN": 0.11, "r2SCAN_in_the_large_cell": 0.14}}], "by_fermi_level_in_HSE06": [{"fermi_level": "the valence band's top", "reaction": "Sc_Si(0) + Ti_Si(0) → Sc_Si–Ti_Si(0)", "binding_eV": {"HSE06": 0.09}}, {"fermi_level": "mid-gap", "reaction": "Sc_Si(-1) + Ti_Si(0) → Sc_Si–Ti_Si(-1)", "binding_eV": {"HSE06": 0.13}}, {"fermi_level": "the conduction band's bottom", "reaction": "Sc_Si(-1) + Ti_Si(-1) → Sc_Si–Ti_Si(-1) + e⁻", "binding_eV": {"HSE06": 0.0}}], "between_neutral_defects_in_HSE06": {"binding_eV": {"HSE06": 0.09}, "with_their_carriers_in_the_crystal": []}}, "stable_charges_in_HSE06": [0, -1], "charge_transition_levels": [{"transition": "(0/-1)", "above_valence_band_eV": {"HSE06": 0.43, "r2SCAN": 0.18, "r2SCAN_in_the_large_cell": 0.18}, "below_conduction_band_in_HSE06_eV": 2.71}], "levels_at_or_just_beyond_an_edge_in_HSE06": [{"transition": "(+1/0)", "above_valence_band_eV": {"HSE06": -0.1, "r2SCAN": -0.25}, "below_conduction_band_in_HSE06_eV": 3.24}], "parts_alone": {"Sc_Si": {"stable_charges_in_HSE06": [0, -1], "charge_transition_levels": [{"transition": "(0/-1)", "above_valence_band_eV": {"HSE06": 0.47, "r2SCAN": 0.23, "r2SCAN_in_the_large_cell": 0.2}, "below_conduction_band_in_HSE06_eV": 2.67}], "levels_at_or_just_beyond_an_edge_in_HSE06": [{"transition": "(+1/0)", "above_valence_band_eV": {"HSE06": -0.04, "r2SCAN": -0.22}, "below_conduction_band_in_HSE06_eV": 3.18}]}, "Ti_Si": {"stable_charges_in_HSE06": [0, -1], "charge_transition_levels": [{"transition": "(0/-1)", "above_valence_band_eV": {"HSE06": 3.02, "r2SCAN": 2.75, "r2SCAN_in_the_large_cell": 2.72}, "below_conduction_band_in_HSE06_eV": 0.12}]}}, "states": [{"method": "HSE06, with r²SCAN's change to the finer mesh in its energy", "charge": 1, "stable_for_fermi_levels_eV": null, "net_spin_μB": 2, "structure": "One Sc lies on a 4-fold site of Si, with 5 C at 2.11 to 2.84 Å. One Ti lies on a 4-fold site of Si, with 4 C at 1.95 to 2.01 Å. Those two atoms are 3.26 Å apart. Its largest moments, in μB, are 0.48 on C, 0.35 on C, 0.26 on C and 0.21 on Sc.", "energy_eV": {"HSE06": -3358.363}, "of_which_Kumagai_Oba_correction_eV": 0.27}, {"method": "HSE06, with r²SCAN's change to the finer mesh in its energy", "charge": 0, "stable_for_fermi_levels_eV": [0.0, 0.43], "net_spin_μB": 1, "structure": "One Sc lies on a 4-fold site of Si, with 4 C at 2.08 to 2.16 Å. One Ti lies on a 4-fold site of Si, with 4 C at 1.93 to 2.02 Å. Those two atoms are 3.18 Å apart. Its largest moments, in μB, are 0.57 on C and 0.10 on Sc.", "energy_eV": {"HSE06": -3358.462}, "of_which_Kumagai_Oba_correction_eV": 0, "nearest_atoms": ["Sc 0.81 1.37 -0.04", "Ti -0.81 -1.37 0.04", "C 0.84 -0.62 -0.64", "C -0.79 -3.27 -0.58", "C -2.44 -0.39 -0.60", "C -0.78 -1.35 2.06", "C -0.97 2.30 -0.61", "C 0.76 1.32 2.11", "C 2.61 2.38 -0.66"], "next_state_found": {"method": "HSE06, with r²SCAN's change to the finer mesh in its energy", "higher_by_eV": {"HSE06": 0.03}, "net_spin_μB": 1, "structure": "One Sc lies on a 4-fold site of Si, with 5 C at 2.10 to 2.92 Å. One Ti lies on a 4-fold site of Si, with 4 C at 1.94 to 2.01 Å. Those two atoms are 3.24 Å apart. Its largest moments, in μB, are 0.53 on C and 0.10 on Sc."}}, {"method": "HSE06, with r²SCAN's change to the finer mesh in its energy", "charge": -1, "stable_for_fermi_levels_eV": [0.43, 3.14], "net_spin_μB": 0, "structure": "One Sc lies on a 4-fold site of Si, with 4 C at 2.10 to 2.14 Å. One Ti lies on a 4-fold site of Si, with 4 C at 1.92 to 2.03 Å. Those two atoms are 3.13 Å apart.", "energy_eV": {"HSE06": -3358.029}, "of_which_Kumagai_Oba_correction_eV": 0.032, "nearest_atoms": ["Sc 0.78 1.35 -0.01", "Ti -0.78 -1.35 0.01", "C 0.86 -0.64 -0.68", "C -0.76 -3.25 -0.61", "C -2.41 -0.35 -0.62", "C -0.75 -1.31 2.04", "C -0.96 2.35 -0.64", "C 2.53 2.35 -0.64", "C 0.78 1.35 2.13"], "next_state_found": {"method": "HSE06, with r²SCAN's change to the finer mesh in its energy", "higher_by_eV": {"HSE06": 0.07}, "net_spin_μB": 0, "structure": "One Sc lies on a 4-fold site of Si, with 4 C at 2.10 to 2.15 Å. One Ti lies on a 4-fold site of Si, with 4 C at 1.92 to 2.01 Å. Those two atoms are 3.17 Å apart."}}, {"method": "HSE06, with r²SCAN's change to the finer mesh in its energy", "charge": -2, "stable_for_fermi_levels_eV": null, "net_spin_μB": 1, "structure": "One Sc lies on a 4-fold site of Si, with 4 C at 2.09 to 2.14 Å. One Ti lies on a 4-fold site of Si, with 4 C at 1.94 to 2.07 Å. Those two atoms are 3.01 Å apart. Its largest moments, in μB, are 0.36 on Ti and 0.17 on Sc.", "energy_eV": {"HSE06": -3354.551}, "of_which_Kumagai_Oba_correction_eV": 0.383}], "search": {"charges_tried": [-3, -2, -1, 0, 1, 2, 3], "r2SCAN_relaxations_in_the_small_cell": 406, "r2SCAN_relaxations_in_the_main_cell": 30, "HSE06_relaxations": 14}, "host_crystal": {"lattice": "relaxed in r²SCAN", "primitive_cell_Å": ["3.0775 0.0000 0.0000", "-1.5388 2.6652 0.0000", "0.0000 0.0000 10.0765"], "atoms_Å": ["Si 0.0000 0.0000 10.0762", "Si 0.0000 0.0000 5.0380", "Si 0.0000 1.7768 2.5194", "Si 1.5388 0.8884 7.5577", "C 0.0000 0.0000 1.8885", "C 0.0000 0.0000 6.9268", "C 0.0000 1.7768 4.4143", "C 1.5388 0.8884 9.4526"], "static_permittivity_in_r2SCAN_xx_yy_zz": [9.7, 9.7, 10.4], "supercells": {"small": {"atoms": 96, "nearest_image_Å": 10.7}, "main": {"atoms": 160, "nearest_image_Å": 12.3, "matrix": [[0, 4, 0], [2, -1, -1], [-5, -2, 0]], "k_point": [0.188, 0.145, 0.25]}, "large": {"atoms": 320, "nearest_image_Å": 15.9}}}, "notes_on_the_results": {"notes_with_values_in_HSE06_unless_they_name_another_method": ["Sc_Si–Ti_Si(+1) has another spin within 0.1 eV, so its spin is undecided.", "Sc_Si(+1) has another spin within 0.1 eV, so its spin is undecided."]}, "run_times": ["search of many r²SCAN relaxations, four at a time, in the small cell, 10 runs (96 atoms): 622 to 1,635 s each on 16 vCPUs (AMD EPYC).", "r²SCAN relaxation, in the main cell, 31 runs: 28 to 280 s each on 8 vCPUs (AMD EPYC, Intel Xeon).", "HSE06 band edges, in the primitive cell (8 atoms): 8 s on 32 vCPUs (AMD EPYC).", "r²SCAN band edges, in the primitive cell, 2 runs (8 atoms): 6 to 10 s each on 32 vCPUs (AMD EPYC).", "HSE06 relaxation, in the main cell, 15 runs: 5 to 13 s each on one H100.", "r²SCAN single point, in the main cell on 2×2×2 k-points, 29 runs: 34 to 220 s each on 16 vCPUs (AMD EPYC, Intel Xeon).", "r²SCAN single point, in the main cell, 12 runs: 22 to 55 s each on 8 vCPUs (AMD EPYC).", "r²SCAN relaxation, in the large cell: 31 s on 32 vCPUs (AMD EPYC).", "r²SCAN relaxation, in the large cell, 3 runs: 5 to 9 s each on one H100."]}